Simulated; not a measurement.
{"formula": "MnZr6I12", "space_group": "R-3", "property": "relaxed structure and formation energy", "method": {"name": "r²SCAN+rVV10", "program": "our DFT code", "known_error": "On compounds with a large volume per atom in our tests, it missed measured formation enthalpies by 0.06 eV per atom and volumes by 1.7% on average. Its competing phases and elements may have used any of our builds. Put on one zero, their energies agreed within 0.13 meV per atom in nine of ten, but about one magnetic run in fifty ended in another state."}, "notes": ["The values with spin–orbit coupling rest on a further run, with no atom moved and the spins started along c. All the others leave it out. In our tests on six compounds, our DFT code and VASP differed by 0.01 eV per atom on average in the coupling's effect on the formation energy.", "In our tests the cohesive energies of 22 transition metals missed by 0.4 eV per atom on average, and a compound carries its elements' errors in proportion.", "A label such as I1 counts that element's sites, in the structure's order.", "Our list of phases has no other structure of this formula, so none was compared.", "Its gap is called direct or indirect in the zone of the magnetic cell, which is twice as large as the crystal's primitive cell and folds its bands.", "r²SCAN+rVV10 can choose the wrong magnetic order, or give one to a crystal that really has none."], "caution": "Some of these results are doubtful; see the notes after them.", "structure": {"cell": {"a": 14.802, "c": 10.121}, "sites": [["Mn", "3a", 0, 0, 0], ["Zr", "18f", 0.0428, 0.1495, 0.8596], ["I", "18f", 0.0223, 0.5863, 0.6646], ["I", "18f", 0.0517, 0.1789, 0.3292]], "relaxed_in": "r²SCAN+rVV10", "before_relaxation": {"source": "a calculated one from the Materials Cloud three-dimensional crystals database, as copied in the data set Massive Atomic Diversity", "space_group": "R-3", "cell": {"a": 14.627, "c": 10.054}, "sites": [["Mn", "3a", 0, 0, 0], ["Zr", "18f", 0.0431, 0.1506, 0.8595], ["I", "18f", 0.0209, 0.5854, 0.664], ["I", "18f", 0.0517, 0.1789, 0.329]]}}, "values": {"formation_energy_eV_per_atom": -1.014, "energy_above_hull_meV_per_atom": 0, "cohesive_energy_eV_per_atom": 4.0, "band_gap_eV": 0.19, "gap_is_direct": false, "least_direct_gap_eV": 0.24, "density_g_per_cm3": 5.51, "volume_Å3_per_atom": 33.69, "magnetic_order": "antiferromagnetic", "kind_of_order_is_decided_in_this_method": true, "net_moment_μB_per_formula_unit": 0.0, "formation_energy_with_spin_orbit_eV_per_atom": -0.999, "band_gap_with_spin_orbit_eV": 0.19, "dimensions_of_bonding": 3, "is_polar": false, "nearest_neighbours_Å": {"Mn–Zr": 2.43, "Zr–I": 2.9}, "neighbours": {"Mn": "6 Zr at 2.43 Å [octahedron]", "Zr": "1 Mn at 2.43 Å, 5 I at 2.90 to 3.33 Å and 4 Zr (2 at 3.42 and 2 at 3.46 Å)", "I1": "3 Zr (1 at 2.96, 1 at 3.01 and 1 at 3.33 Å)", "I2": "2 Zr at 2.90 and 2.91 Å (72° apart)"}, "lowest_mixture_of_other_formulas": [{"formula": "ZrI2", "space_group": "Pmn2_1", "share_of_atoms": 0.824, "formation_energy_eV_per_atom": -1.048, "structure_is_from": "the Materials Project"}, {"formula": "ZrI3", "space_group": "Pmmn", "share_of_atoms": 0.11, "formation_energy_eV_per_atom": -1.113, "structure_is_from": "the Materials Project"}, {"formula": "Zr6Mn23", "space_group": "Fm-3m", "share_of_atoms": 0.066, "formation_energy_eV_per_atom": -0.113, "structure_is_by_analogy": true}], "energy_above_that_mixture_meV_per_atom": -21}, "notes_on_the_results": {"notes": ["DFT reaches this structure both by itself and after a learned potential has taken the relaxation's first steps. No distortion of lower symmetry was looked for, except any that an order of spins or orbitals brings, so the crystal may be unstable against one.", "The hull is built from a list of measured and predicted phases of these elements, in the same method. Most of those were relaxed by a learned potential and then loosely by DFT, which in a few left the potential's cell as it was. Unlike the crystal, the competing phases and elements weren't searched for opposed orders of spins that no one atom holds, which could lower some of them.", "Through its 5 I, Zr shares an edge with 1 Zr, and corners with 6 Zr (Zr–I–Zr 71 to 171°). That count leaves out Mn.", "The formation energy is relative to antiferromagnetic δ-Mn (lower in r²SCAN+rVV10 than its usual form), ω-Zr (lower in r²SCAN+rVV10 than its usual form) and solid I₂.", "Each spin is spread over several atoms or lies between them. The spin density's absolute value adds up to 1.13 μB per formula unit, and the moments within atomic spheres, without their signs, to 0.54. The state that counts as parallel spins has a net moment of 0.72 μB per formula unit, though part of that state's own spin density is opposed, so that its absolute value adds up to 0.99.", "Spin–orbit coupling changes the gap by at most a third, and on average narrows the direct gaps by under a third of the least one, so the bands are taken not to be inverted by it. Its band edges weren't searched for again with spin–orbit coupling, so its gap with that may be too wide.", "In r²SCAN+rVV10, a gap as narrow as this crystal's is often half the real one, or less."]}, "run_times": {"relaxation_and_ground_state": ["Our DFT code, r²SCAN+rVV10 single point, 19 runs: from 8 s (19 atoms, 54 k-points, light settings) to 95 s (19 atoms, 54 k-points, spin-polarised, light settings) on 16 vCPUs (AMD EPYC), summing to 10 min.", "Our DFT code, r²SCAN+rVV10 relaxation, 4 runs (19 atoms): from 14 s (3×3×3 k-mesh, 5 steps) to 70 s (4×4×4 k-mesh, spin-polarised, 6 steps) on 16 vCPUs (AMD EPYC), summing to 3.3 min.", "Our DFT code, r²SCAN+rVV10 single point, 10 runs (spin-polarised): from 13 s (19 atoms, 32 k-points, light settings) to 8.1 min (38 atoms, 80 k-points) on 16 vCPUs (Intel Xeon), summing to 21 min.", "Our DFT code, r²SCAN+rVV10 single point with band energies, 4 runs (38 atoms, spin-polarised): from 45 s (3×3×3 k-mesh, bands at 7 k-points) to 5.8 min (81 k-points, bands at 45 k-points) on 16 vCPUs (Intel Xeon), summing to 12 min.", "Our DFT code, r²SCAN+rVV10+SOC single point with band energies (38 atoms, 3×3×3 k-mesh, bands at 7 k-points): 42 min on 16 vCPUs (Intel Xeon).", "Together these used 24 vCPU-hours."]}}